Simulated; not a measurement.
{"formula": "Ac2CuCoO6", "space_group": "C2/m", "property": "band gap", "method": {"name": "HSE06, without phonons or spin–orbit coupling, but for the values that name the coupling", "program": "dft", "known_error": "In our tests on 44 magnetic insulators of 3d metals, HSE06 missed the measured gap, mostly an edge of absorption, by 0.7 eV on average, and was usually too wide."}, "notes": ["The least direct gap is taken within one spin.", "HSE06 can hold up moments and open a false gap in a compound that is really a metal, as many with one d electron or a mixed valence are.", "That is with the moments along c, and is only an estimate, since a magnet's band edges may be other states in the two methods.", "Coordinates of k are in the reciprocal axes of the conventional cell.", "The remaining notes are on the crystal's structure and ground state.", "r²SCAN+U can choose the wrong magnetic order, or give one to a crystal that really has none."], "structure": {"cell": {"a": 7.725, "b": 7.957, "c": 5.534, "beta": 134.29}, "sites": [["Cu", "2c", 0, 0, 0.5], ["Co", "2d", 0, 0.5, 0.5], ["Ac", "4g", 0, 0.2502, 0], ["O", "4h", 0, 0.2488, 0.5], ["O", "4i", 0.2366, 0, 0.4615], ["O", "4i", 0.268, 0, 0.9975]], "relaxed_in": "r²SCAN+U (U = 2.3 eV on Co)", "starting_structure": "a calculated one from the Alexandria database"}, "values": {"band_gap_eV": 1.22, "gap_type": "indirect", "valence_top_at": "zone-boundary point k = (0.5, 0.5, 0)", "conduction_bottom_at": "zone-boundary point k = (1, 0, −0.5)", "least_direct_gap_eV": 2.06, "least_direct_gap_at": "zone-boundary point k = (0.5, 0.5, −0.5)", "band_gap_with_spin_orbit_eV": 1.22, "sizes_of_the_largest_moments_within_atomic_spheres_μB": {"Co": 2.91, "Cu": 1.0}}, "ground_state": {"method": "r²SCAN+U", "program": "dft", "energy_above_hull_meV_per_atom": 0, "band_gap_eV": 0.25, "band_gap_with_spin_orbit_eV": 0.25, "magnetic_order": "ferrimagnetic"}, "notes_on_the_results": {"notes": ["Both edges belong to the majority spin.", "Spin–orbit coupling doesn't change the gap in r²SCAN+U on this structure, and so is taken not to change HSE06's."]}, "run_times": {"this_property": ["HSE06 single point (10 atoms, 4×4×4 k-mesh, spin-polarised): 73 s on 16 vCPUs (Intel Xeon).", "HSE06 single point with band energies (10 atoms, 4×4×4 k-mesh, bands at 7 k-points, spin-polarised): 72 s on 16 vCPUs (Intel Xeon).", "Together these used 39 vCPU-minutes."]}}